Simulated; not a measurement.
{"formula": "Sn3GeTe4", "space_group": "R3m", "property": "lattice thermal conductivity", "of": {"temperature_K": 300}, "method": {"name": "the phonons' Boltzmann equation with three-phonon, four-phonon and isotope scattering, and wave-like tunnelling between branches, on forces from r²SCAN+rVV10", "program": "The DFT code, phono3py 4.13 and FourPhonon 1.3, with our own scripts for the force constants", "known_error": "In our test of r²SCAN near 300 K on 44 crystals that are bonded in three dimensions, it lay typically 13% above single crystals' measured values and 50% above polycrystals', and one in ten was off by a factor of 2."}, "notes": ["The conductivity is the ordered model's. Scattering by disorder is left out, so the disordered alloy's may be several times lower, above all where it mixes unlike masses.", "The conductivity is a mean over directions, for the perfect lattice as it is at 0 K, whether or not that survives to this temperature.", "The strongest bonds set the cubic forces' share, which says little of a loosely held atom.", "The carriers' medians are weighted by the heat that each mode carries, and that of the free path needn't be the product of the other two. These medians follow whichever modes still carry the heat, so more scattering can raise them.", "Branches are counted from the lowest at each wavevector.", "The phonons' mesh has 1,701 wavevectors, and a listed mode's share of the heat is that of all its equivalent wavevectors together. The modes nearest Γ also stand for the longer waves that the mesh misses, so their shares, and those of the lowest frequencies, depend on the mesh. The four-phonon rates are sampled at random, so the lifetime and share of a mode that is scattered mostly that way can be far off.", "Tunnelling between branches is in the conductivity, and is left out of the shares of the heat and of the medians. Tunnelling isn't calculated again for any figure in grains, with one isotope or without four-phonon scattering.", "The grains' walls are taken to scatter every phonon.", "Wavevectors q are in the reciprocal axes of the conventional cell.", "The values leave out spin–orbit coupling.", "The remaining notes are on the crystal's structure and ground state.", "The ground state's two gaps alone don't show whether spin–orbit coupling has inverted the bands.", "With spin–orbit coupling a gap in r²SCAN+rVV10 is usually too narrow, unless the bands are inverted, so it needn't be nearer the real one than the gap without."], "caution": "Some of these results are doubtful; see the notes after them.", "values": {"conductivity_W_per_m_K": 2.0, "conductivity_by_axis_W_per_m_K": {"a": 2.0, "b": 2.0, "c": 2.0}, "isotopically_pure_conductivity_W_per_m_K": 2.0, "conductivity_in_100_nm_grains_W_per_m_K": 1.8, "lattice_thermal_diffusivity_mm2_per_s": 1.5, "isochoric_heat_capacity_MJ_per_m3_K": 1.31, "heat_carriers": {"median_free_path_nm": 5.9, "median_speed_km_per_s": 1.5, "median_lifetime_ps": 3.9, "percent_of_heat_capacity_that_carries_half_the_heat": 8.9}, "frequency_below_which_heat_is_carried_cm-1": {"50%": 51, "90%": 101}, "percent_of_heat_by_frequency_cm-1": {"0 to 20": 15, "20 to 40": 24, "40 to 60": 21, "60 to 80": 20, "80 to 100": 9, "100 to 120": 6, "over 120": 5}, "percent_of_heat_by_branch": {"1": 21, "2": 14, "3": 11, "4": 5, "5": 3, "6": 3, "7 to 24": 43}, "modes_that_carry_the_most_heat": [{"branch": 3, "at": "q = (1/9, 0, 0)", "equivalent_wavevectors": 6, "frequency_cm-1": 17, "speed_km_per_s": 3.8, "lifetime_ps": 17, "percent_of_heat": 1.5}, {"branch": 2, "at": "q = (1/9, 0, 0)", "equivalent_wavevectors": 6, "frequency_cm-1": 10, "speed_km_per_s": 2.5, "lifetime_ps": 38, "percent_of_heat": 1.5}, {"branch": 1, "at": "q = (0, 1/9, 1/7)", "equivalent_wavevectors": 6, "frequency_cm-1": 11, "speed_km_per_s": 2.7, "lifetime_ps": 36, "percent_of_heat": 1.4}, {"branch": 1, "at": "q = (1/9, 0, 0)", "equivalent_wavevectors": 6, "frequency_cm-1": 10, "speed_km_per_s": 2.3, "lifetime_ps": 35, "percent_of_heat": 1.1}, {"branch": 2, "at": "q = (1/9, 1/9, 1/7)", "equivalent_wavevectors": 12, "frequency_cm-1": 19, "speed_km_per_s": 2.9, "lifetime_ps": 13, "percent_of_heat": 1.0}, {"branch": 3, "at": "q = (0, 0, 1/7)", "equivalent_wavevectors": 2, "frequency_cm-1": 12, "speed_km_per_s": 2.7, "lifetime_ps": 64, "percent_of_heat": 0.9}, {"branch": 1, "at": "q = (1/9, 1/9, 1/7)", "equivalent_wavevectors": 12, "frequency_cm-1": 15, "speed_km_per_s": 2.2, "lifetime_ps": 17, "percent_of_heat": 0.7}, {"branch": 3, "at": "q = (0, 1/9, 1/7)", "equivalent_wavevectors": 6, "frequency_cm-1": 20, "speed_km_per_s": 3.0, "lifetime_ps": 14, "percent_of_heat": 0.7}], "heat_capacity_weighted_anharmonic_linewidth_percent_of_frequency": 3.0, "cubic_forces_at_classical_thermal_displacements_percent_of_harmonic": 27, "four_phonon_percent_of_heat_carrying_phonons_scattering": 18, "tunnelling_percent_of_conductivity": 7}, "structure": {"cell": {"a": 8.819, "c": 11.111}, "sites": [["Sn", "9b", 0.1669, 0.8331, 0], ["Ge", "3a", 0, 0, 0.6442], ["Te", "3a", 0, 0, 0.1822], ["Te", "9b", 0.1613, 0.8387, 0.518]], "relaxed_in": "r²SCAN+rVV10", "starting_structure": "an ordered model of a disordered alloy, made by putting other elements into a structure from the Materials Project or the Crystallography Open Database and relaxing it with the learned potential PET-OMat"}, "ground_state": {"method": "r²SCAN+rVV10", "program": "dft", "energy_above_hull_meV_per_atom": 19, "magnetic_order": "none"}, "notes_on_the_results": {"notes": ["The force constants were fitted to the forces in 170 randomly displaced supercells, without the long-range forces of Born charges, which couldn't be calculated.", "The conductivity would be 29% higher without four-phonon scattering, and 7% lower in the relaxation-time approximation.", "Our own correction for the longest sound waves, which phono3py's mesh samples poorly, gives 4% of the conductivity.", "A separate calculation of its harmonic spectrum, by frozen waves, found no imaginary mode at its own wavevectors.", "The remaining notes are on the crystal's structure and ground state.", "In r²SCAN+rVV10, a gap as narrow as this crystal's is often half the real one, or less."]}, "run_times": {"this_property": ["Drawing of randomly displaced supercells: 1 s on 4 vCPUs (Intel Xeon).", "r²SCAN+rVV10 single point, 172 runs: from 9 s (24 atoms, 24 k-points) to 50 s (40 atoms, 16 k-points) on 16 vCPUs, summing to 57 min.", "r²SCAN+rVV10 single point, 2 runs (24 atoms, 2×2×2 k-mesh): 17 to 20 s each on 4 vCPUs (AMD EPYC).", "phono3py and FourPhonon, phonon Boltzmann transport with three-phonon scattering and randomly sampled four-phonon processes, after a fit of force constants to given forces (8 atoms, 1,701 three-phonon q-points): 4.3 min on 16 vCPUs (AMD EPYC).", "Together these used 16 vCPU-hours."]}}